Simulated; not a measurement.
{"formula": "Ba4B8TeO19", "space_group": "Cc", "property": "effective masses", "method": {"name": "r²SCAN without spin–orbit coupling or phonons, as the bare bands' conductivity masses, averaged over each edge's carriers at 300 K", "program": "The DFT code and BoltzTraP2 26.3.1"}, "notes": ["A carrier's mass is the harmonic mean over directions.", "The distance to the next band is the least at one k-point, among the states within 0.1 eV of the edge.", "A density-of-states mass gives the effective density of states at 300 K, and can lie under the conductivity mass where a band isn't parabolic.", "Coordinates of k are in the reciprocal axes of the conventional cell.", "The remaining notes are on the crystal's structure and ground state.", "The gap in r²SCAN is typically 20 to 30% too narrow, by our tests."], "caution": "Some of these results are doubtful; see the notes after them.", "structure": {"cell": {"a": 11.514, "b": 6.673, "c": 19.795, "beta": 105.73}, "sites": [["Ba", "4a", 0, 0.1006, 0], ["Ba", "4a", 0.1275, 0.3524, 0.2107], ["Ba", "4a", 0.2408, 0.2329, 0.8971], ["Ba", "4a", 0.2794, 0.1438, 0.6868], ["B", "4a", 0.0069, 0.4552, 0.3603], ["B", "4a", 0.0638, 0.3862, 0.536], ["B", "4a", 0.1826, 0.2103, 0.3809], ["B", "4a", 0.248, 0.396, 0.0685], ["B", "4a", 0.2585, 0.2601, 0.5142], ["B", "4a", 0.3661, 0.2494, 0.3272], ["B", "4a", 0.3681, 0.0703, 0.0684], ["B", "4a", 0.4656, 0.4048, 0.8293], ["Te", "4a", 0.4668, 0.351, 0.1983], ["O", "4a", 0.0496, 0.0052, 0.6439], ["O", "4a", 0.0835, 0.064, 0.3758], ["O", "4a", 0.1108, 0.2639, 0.753], ["O", "4a", 0.115, 0.4339, 0.0623], ["O", "4a", 0.1265, 0.415, 0.3686], ["O", "4a", 0.1351, 0.2332, 0.5246], ["O", "4a", 0.2487, 0.1664, 0.3279], ["O", "4a", 0.2552, 0.1831, 0.0526], ["O", "4a", 0.2681, 0.1897, 0.4478], ["O", "4a", 0.2865, 0.4777, 0.5198], ["O", "4a", 0.3071, 0.4475, 0.1434], ["O", "4a", 0.3486, 0.1459, 0.5678], ["O", "4a", 0.369, 0.213, 0.2524], ["O", "4a", 0.3753, 0.4631, 0.3444], ["O", "4a", 0.4226, 0.1932, 0.837], ["O", "4a", 0.4419, 0.1454, 0.0216], ["O", "4a", 0.4413, 0.105, 0.1432], ["O", "4a", 0.4662, 0.408, 0.7536], ["O", "4a", 0.4739, 0.1445, 0.3745]], "relaxed_in": "r²SCAN", "starting_structure": "a calculated one from the Open Quantum Materials Database"}, "values": {"electron_mass_mₑ": 9.0, "electron_masses_by_direction_mₑ": {"along b": 6.1, "normal to the ab plane": 8.6, "along a": 18}, "electron_density_of_states_mass_mₑ": 5.1, "effective_density_of_conduction_states_at_300_K_per_cm3": 2.9e+20, "conduction_bottom_at": "Γ", "distance_to_the_next_conduction_band_eV": 0.0, "hole_mass_mₑ": 17, "hole_masses_by_direction_mₑ": {"at 17° from [101]": 9.6, "at 14° from [10−1]": 21, "along b": 37}, "hole_density_of_states_mass_mₑ": 11, "effective_density_of_valence_states_at_300_K_per_cm3": 9.7e+20, "valence_top_at": "zone-boundary point k = (1, 0, 0)", "distance_to_the_next_valence_band_eV": 0.0}, "ground_state": {"method": "r²SCAN", "program": "dft", "energy_above_hull_meV_per_atom": 0, "magnetic_order": "none"}, "notes_on_the_results": {"notes": ["HSE06 puts the valence top near k = (1, 0.22, 0), so the holes' masses may differ from these."], "on_the_method": {"known_error": "We have no test on bands as narrow as its electrons' and holes', whose masses depend strongly on the functional, and whose real carriers often hop as small polarons."}}, "run_times": {"this_property": ["r²SCAN single point with band energies, 6 runs (64 atoms, 15 k-points): from 13 s (bands at 1 k-point) to 5.9 min (bands at 320 k-points) on 16 vCPUs (AMD EPYC), summing to 14 min.", "BoltzTraP2, band interpolation and Boltzmann transport (64 atoms, 14 bands, 141 irreducible k-points): 4 s on 4 vCPUs (AMD EPYC).", "Together these used 3.8 vCPU-hours."]}}